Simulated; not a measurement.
{"formula": "RhIr5", "space_group": "P4/mmm", "property": "relaxed structure and formation energy", "method": {"name": "r²SCAN", "program": "dft", "known_error": "On alloys and other crystals with few anions or none in our tests, it missed measured formation enthalpies by 0.05 eV per atom and volumes by 1.5% on average. Its competing phases and elements may have used any of our builds. Put on one zero, their energies agreed within 0.13 meV per atom in nine of ten, but about one magnetic run in fifty ended in another state."}, "notes": ["A learned potential took the relaxation's first steps, and DFT finished it. No distortion of lower symmetry was looked for, except any that an order of spins or orbitals brings, so the crystal may be unstable against one.", "The values with spin–orbit coupling rest on a further run, with no atom moved. All the others leave it out.", "The hull is built from a list of measured and predicted phases of these elements, in the same method. Most of those were relaxed by a learned potential and then loosely by DFT, which in a few left the potential's cell as it was.", "In our tests the cohesive energies of 22 transition metals missed by 0.4 eV per atom on average, and a compound carries its elements' errors in proportion.", "The states at the Fermi level are averaged over about 0.1 eV.", "A label such as Ir1 counts that element's sites, in the structure's order.", "The formation energy is relative to fcc Rh and fcc Ir.", "Our list of phases has no other structure of this formula, so none was compared."], "structure": {"cell": {"a": 2.713, "c": 11.511}, "sites": [["Rh", "1a", 0, 0, 0], ["Ir", "1d", 0.5, 0.5, 0.5], ["Ir", "2g", 0, 0, 0.3322], ["Ir", "2h", 0.5, 0.5, 0.167]], "relaxed_in": "r²SCAN", "before_relaxation": {"source": "a calculated one from the Alexandria database", "space_group": "P4/mmm", "cell": {"a": 2.738, "c": 11.586}, "sites": [["Rh", "1a", 0, 0, 0], ["Ir", "1d", 0.5, 0.5, 0.5], ["Ir", "2g", 0, 0, 0.3322], ["Ir", "2h", 0.5, 0.5, 0.1679]]}}, "values": {"formation_energy_eV_per_atom": -0.01, "energy_above_hull_meV_per_atom": 6, "cohesive_energy_eV_per_atom": 6.85, "band_gap_eV": 0.0, "states_at_fermi_level_per_eV_per_atom": 0.9, "unenhanced_sommerfeld_coefficient_mJ_per_K2_per_mol_of_atoms": 2.12, "density_g_per_cm3": 20.85, "volume_Å3_per_atom": 14.12, "magnetic_order": "none", "formation_energy_with_spin_orbit_eV_per_atom": -0.015, "band_gap_with_spin_orbit_eV": 0.0, "states_at_fermi_level_with_spin_orbit_per_eV_per_atom": 0.91, "dimensions_of_bonding": 3, "is_polar": false, "nearest_neighbours_Å": {"Ir–Ir": 2.7, "Rh–Rh": 2.71}, "neighbours": {"Rh": "4 Rh at 2.71 Å and 8 Ir at 2.72 Å [cuboctahedron]", "Ir1": "12 Ir (4 at 2.71 and 8 at 2.72 Å) [cuboctahedron]", "Ir2": "12 Ir (4 at 2.70, 4 at 2.71 and 4 at 2.72 Å) [cuboctahedron]", "Ir3": "8 Ir (4 at 2.70 and 4 at 2.71 Å) and 4 Rh at 2.72 Å [cuboctahedron]"}, "lowest_mixture_of_other_formulas": [{"formula": "RhIr8", "space_group": "I4/mmm", "share_of_atoms": 0.75, "formation_energy_eV_per_atom": -0.012, "structure_is_from": "Alexandria"}, {"formula": "RhIr2", "space_group": "Immm", "share_of_atoms": 0.25, "formation_energy_eV_per_atom": -0.027, "structure_is_from": "Alexandria"}], "energy_above_that_mixture_meV_per_atom": 6}, "notes_on_the_results": {"notes": ["The relaxed crystal is itself among the listed phases, one from Alexandria.", "No lower state came from starting with parallel or opposed spins."]}, "run_times": {"relaxation_and_ground_state": ["The learned potential PET-MAD, first guess at the structure, which DFT may not use (6 atoms): 15 s on 4 vCPUs (AMD EPYC).", "r²SCAN single point, 20 runs: from 7 s (6 atoms, 507 k-points, light settings) to 31 s (12 atoms, 200 k-points, spin-polarised, light settings) on 4 vCPUs (AMD EPYC), summing to 4.7 min.", "r²SCAN relaxation (6 atoms, 484 k-points, 5 steps): 14 s on 4 vCPUs (AMD EPYC).", "r²SCAN single point with band energies (6 atoms, 512 k-points, bands at 241 k-points): 20 s on 4 vCPUs (AMD EPYC).", "r²SCAN single point with density of states (6 atoms, 363 k-points, 2,904-point k-mesh for the density of states): 15 s on 4 vCPUs (AMD EPYC).", "r²SCAN+SOC single point with density of states (6 atoms, 363 k-points, 2,904-point k-mesh for the density of states): 23 s on 16 vCPUs (AMD EPYC).", "Together these used 29 vCPU-minutes."]}}